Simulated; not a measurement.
{"film": "amorphous In–Ga–Zn oxide (In:Ga:Zn = 1:3:6)", "defect": "one added H", "series": "Added H atoms in amorphous In–Ga–Zn oxide (In:Ga:Zn = 1:3:6), from site to site", "method": "Plane-wave PAW DFT in our DFT code, at the one k-point (¼, ¼, ¼) and at the film's own fixed lattice. r²SCAN found the structures, with the middle of a smooth cutoff at 330 eV in the searches and then at 540 eV. HSE06, DD-PBE0 and HISS are single points at those structures, at 510 eV. DD-PBE0 has 1/ε∞ = 0.288 of exact exchange, by the film's calculated ε∞, and HISS is a double range-separated hybrid. An even number of electrons was relaxed without spin, and then tested for a lower magnetic state in r²SCAN, but in the hybrids only at saddles with a narrow gap. \"HSE06, relaxed\" is no single point, but has each structure converged again in HSE06. At each charge DFT relaxed starting structures about the site, and for a full shell that stayed there a learned potential proposed more. The lowest form at the site was taken, which needn't be the lowest in the cell. Where hops were searched, it then settled, step by step, into any lower minimum that it reaches with its electrons kept, either over less than 0.2 eV or, if that minimum is no hop away, by a way no higher than its lowest hop. Values are for the settled form unless they say otherwise. H was searched throughout one sphere, of radius 3.5 Å about an O, so its forms lie at different places. At +1 it's a hydroxyl. At −1 it was searched as H⁻ on metal, and separately as a hydroxyl beside two electrons that metals trap within 4.2 Å of the H, and a level takes the lower of those in each method unless it says otherwise. That second search mostly began by drawing two metals together as the O between them made way. It had no learned potential, hops or settling, so how fast its form arises is unknown, and charge 0 wasn't started from it. A formation energy has the Fermi level at the conduction edge, counts O from ½O₂ and H from ½H₂ at rest, and has Kumagai and Oba's correction for a charge's images. A level (q/q′) is the Fermi level at which those charges tie. Levels are counted from the same method's conduction edge in the perfect cell, with its atoms at rest, so a negative one is in the gap and a positive one in the band. That edge is at Γ, from a 2×2×2 mesh. Electrons that spread over more than a quarter of the atoms are the band's, and give no value. Atoms' shares and charges, lengths and harmonic wavenumbers are r²SCAN's. A free energy adds the ideal gas and three modes for each atom that comes or goes, and no other change in the film's vibrations or edges. To see whether the glass itself had relaxed, each full shell's form was undone, with any missing O put back in the best of up to 25 holes. A form one hop away wasn't, and may include such a gain. It's the end of one of the lowest few hops, and others may end lower. In, Ga and Zn count as bonded to O within 2.65, 2.35 and 2.5 Å, and to H within 2.45, 2.2 and 2.25. A bond to O is broken or made if it passes that by 0.15 Å on both sides. Coordinates are in Å from the O, the vacant site, the H or the middle of two H.", "film's_making": "The film is modelled by 8 cubic, periodic and stoichiometric cells of 154 atoms, with no surface and no hydrogen of their own. A learned potential cooled each from a melt, at 10 K/ps from 1,900 to 700 K, at no pressure. r²SCAN relaxed the cells to zero pressure, though a cube keeps a shear stress of about 1 GPa, and aged them: it put a vacancy (neutral, and +2) or a proton at each O, or a hydride beside each metal atom, relaxed, undid that and relaxed again, and kept any form that was over 0.04 eV lower with no O–O or metal–metal bond. A wider search can still find lower ones. A sputtered or ALD film isn't made so, and its structure may differ.", "known_errors": "At 34 sites r²SCAN's search was repeated with twice the effort and another seed. Of their 60 forms, 49 kept their energy within 0.05 eV. Seven came out lower, by up to 0.4 eV (about 30% of r²SCAN's gap), and four higher, by up to 0.75. Forms in five compositions were relaxed again in cells eight times as large, in r²SCAN at the lower cutoff and with no new search. Some bare vacancies then gave their electrons to the band, and fell by 0.4 to 1.5 eV (30% of r²SCAN's gap or more), so the small cell can hold forms that a film wouldn't. They were all three neutral ones whose filled level lay within 0.3 eV of the conduction edge, three of 13 from there to 0.7, and seven of nine at +1 within 0.6, but none of 13 deeper forms. With electrons kept at the defect, 39 levels moved by 0.05 eV (root mean square; 4% of that gap), and 81 formation energies by 0.06, but 20 others, in which more than five atoms move over 0.5 Å, by 0.18 (15%). At the same structures, 16 r²SCAN levels differed in VASP by 0.04 eV, and 40 formation energies by 0.07 (root mean squares; 3 and 5% of the gap). From each method's conduction edge, 29 levels lay on average 0.57 eV higher in r²SCAN than in the RPA with G₀W₀'s edge, and 0.40 higher in HSE06 (19 and 14% of G₀W₀'s gap). DD-PBE0's and HISS's differed from the RPA's by 2 and 5% of it (root mean squares), though their gaps are 17% wider. Those tests were made before the hydroxyl was searched at −1. With about twice the starts its energy stayed within 0.05 eV at 17 of 24 sites, fell at six, by up to 0.3 eV (about 25% of r²SCAN's gap), and rose at one, by 0.4. A site then also starts from the whole cell's other minima, which lowered about one in eight, by a median of 0.3 eV and up to 1.2. Others may be missed by as much. In cells eight times as large, 20 forms with two electrons trapped beside one H were relaxed again too. Five of the nine whose filled level lay over r²SCAN's conduction edge or within 0.3 eV of it gave them to the band, but none of 11 deeper ones. With their electrons kept, their levels moved by 0.05 eV (root mean square; 3% of r²SCAN's gap). With the hydroxyl, 13 r²SCAN levels differed in VASP by 0.02 eV (2% of the gap), and 11 lay on average 0.57 eV over the RPA's, HSE06's 0.36 over, DD-PBE0's 0.04 under and HISS's 0.06 over (19, 12, 1 and 2% of G₀W₀'s gap). The correction for images puts its whole charge at the H, which by a model of two point charges lowers its level by about 0.02 eV.", "lab_check": "We found no measured thermodynamic level or formation energy of this defect in an amorphous film, so those and their trends with composition are unchecked. r²SCAN and HSE06 make H a shallow donor in crystalline ZnO, In₂O₃ and β-Ga₂O₃, as H or muonium is observed to be, while DD-PBE0 and HISS put its (+1/−1) level 0.3 eV under β-Ga₂O₃'s conduction edge. In dense amorphous InGaZnO₄ each method makes the lowest H⁺ stabler than the lowest H⁻ up to the conduction edge, in all eight cells, and in HSE06 no neutral atom was stable at any of 58 sites, as measured carriers and muons imply. A hydroxyl beside two trapped electrons, which was searched after that check, is stabler than the cell's lowest H⁺ at the edge in one of them in DD-PBE0 and HISS, and in none in r²SCAN or HSE06. With no bar set, H⁻'s filled level there (at the 50 or so sites where it stood out from the valence band) was on average 27% shallower in HSE06 than a measured state that grows with H but may be OH's, and 3 to 6% deeper in HISS and DD-PBE0. Five of hydrogen's harmonic wavenumbers in crystalline ZnO and In₂O₃ were 5.3% from measured ones in r²SCAN (root mean square, with the stretches' anharmonicity taken out), which just misses our bar of 5%. HSE06's gap of amorphous InGaZnO₄ is 21% under measured ones, and DD-PBE0's and HISS's are 8 to 9% over.", "cell": {"atoms": "In7 Ga21 Zn42 O84", "side_Å": 12.59, "film's_density_g/cm³": 5.44}, "site": "cell 7, site 151, an O that was chosen at random, apart from its cell's others", "cell's_gap_eV": {"r²SCAN": 1.67, "HSE06": 2.87, "DD-PBE0": 3.94, "HISS": 3.77, "HSE06, relaxed": 2.91}, "calculated_static_permittivity_in_the_correction": 11.7, "charges": [{"charge": "+1", "starting_structures": "52, of which 13 went to another place or bonding", "hydrogen_is": "a hydroxyl", "hydrogen": [{"nearest_O_Å": 0.997, "next_O_Å": 1.64, "between_those_O_Å": 2.63, "nearest_O's_metals": "Zn at 2.01 Å (4 O), Zn at 2.01 Å (4 O), Ga at 2.03 Å (5 O)", "Bader_charge_e": 0.62}], "from_the_chosen_site_Å": 2.99, "film's_change": {"furthest_move": "Zn by 0.94 Å", "move_over_0.5_Å": "1 Zn and 1 O", "bonds_broken": "1 Zn–O", "bonds_made": "1 Zn–O"}, "atoms_within_3.5_Å_xyz": "H 0.00 0.00 0.00; O -0.77 -0.37 0.52; O 1.31 0.41 -0.90; Zn -1.38 -1.64 -0.91; Zn 0.12 -0.48 2.32; O -0.88 2.25 0.10; Ga -2.25 0.97 0.18; Zn 0.45 2.25 -1.32; Ga 2.68 0.06 0.35; O 1.91 0.29 1.98; Ga 1.41 -0.61 -2.43; O -2.62 -0.16 -1.25; O -0.02 -1.78 -2.34; Zn 0.02 2.46 1.83; O 0.11 -2.44 2.10", "H's_wavenumbers_cm⁻¹": [3081, 1196, 1045], "formation_energy_eV": {"r²SCAN": -0.82, "HSE06": -0.57, "DD-PBE0": -0.13, "HISS": -0.25, "HSE06, relaxed": -0.55}, "of_which_the_images'_correction_in_r²SCAN_eV": 0.12}, {"charge": "0", "searched_without": "any start from the hydroxyl beside trapped electrons, which with one electron may be a form too, and the lowest", "starting_structures": "2, of which 2 gave electrons to the conduction band", "no_form": "r²SCAN found none here, and the hybrids weren't tried."}, {"charge": "−1", "searched_as": "H⁻ on metal", "starting_structures": "45, of which 5 went to another place or bonding and 2 gave electrons to the conduction band", "hydrogen_is": "H on metal", "hydrogen": [{"nearest_O_Å": 2.42, "its_metals": "Zn at 1.68 Å (3 O), Ga at 1.89 Å (4 O)", "Bader_charge_e": -0.49}], "from_the_chosen_site_Å": 2.42, "film's_change": {"furthest_move": "Zn by 1.42 Å", "move_over_0.5_Å": "3 Zn and 3 O", "bonds_broken": "3 Zn–O", "bonds_made": "1 Zn–O"}, "atoms_within_3.5_Å_xyz": "H 0.00 0.00 0.00; Zn 1.00 -1.04 -0.87; Ga -0.58 1.47 1.04; O 1.27 1.45 1.46; O -2.15 0.42 1.19; O 0.16 -0.56 -2.64; O -1.31 -2.17 -0.94; O -1.20 2.38 -0.52; Ga 2.15 1.72 -0.17; O 2.75 -0.03 -0.28; In -0.47 1.45 -2.34; Zn 1.96 -0.40 2.06; In -2.53 -1.63 0.66; O 1.47 2.13 -1.81; O 1.42 -2.37 1.55; Zn -2.95 1.12 -0.54; O -2.41 0.34 -2.31; Ga -1.68 -1.38 -2.58", "H's_wavenumbers_cm⁻¹": [1475, 910, 584], "highest_filled_Kohn–Sham_level_with_over_8%_on_H,_where_near_or_over_the_valence_edge_eV": {"r²SCAN": -1.33, "HSE06": -2.37, "DD-PBE0": -3.41, "HISS": -3.18, "HSE06, relaxed": -2.35}, "formation_energy_eV": {"r²SCAN": 1.07, "HSE06": 0.92, "DD-PBE0": 0.51, "HISS": 0.81, "HSE06, relaxed": 0.9}, "of_which_the_images'_correction_in_r²SCAN_eV": 0.12}, {"charge": "−1", "searched_as": "a hydroxyl beside two trapped electrons", "starting_structures": "91, of which 12 went to another place or bonding, 20 gave electrons to the conduction band and 2 trapped their charge elsewhere in the film", "hydrogen_is": "a hydroxyl", "hydrogen": [{"nearest_O_Å": 0.995, "next_O_Å": 1.65, "between_those_O_Å": 2.65, "nearest_O's_metals": "Zn at 1.96 Å (5 O), Ga at 2.07 Å (4 O), Zn at 2.09 Å (4 O)", "Bader_charge_e": 0.61}], "trapped_electrons": {"of_the_highest_filled_level": "Ga with 3 O has 22% (and gains 0.70 e), Ga with 4 O has 15% (and gains 0.46 e)", "closest_of_those_metals": "Ga–Ga at 2.47 Å, against 3.17 in the perfect film"}, "from_the_chosen_site_Å": 2.33, "film's_change": {"furthest_move": "O by 1.45 Å", "move_over_0.5_Å": "3 O, 3 Zn and 1 Ga", "bonds_broken": "1 Ga–O and 3 Zn–O", "bonds_made": "3 Zn–O"}, "atoms_within_3.5_Å_xyz": "H 0.00 0.00 0.00; O 0.63 0.62 -0.47; O -0.95 -1.13 0.75; Zn 2.33 0.36 0.46; O -1.84 1.47 -0.45; In -2.34 -0.60 -0.83; O 1.91 -1.71 0.16; Ga 0.28 -2.52 0.57; Ga -0.16 2.53 -0.61; Zn 1.37 -0.03 -2.31; O -1.04 -1.15 -2.40; Zn -1.12 -0.74 2.69; O 1.66 1.53 2.32", "H's_wavenumbers_cm⁻¹": [3084, 1177, 1037], "trapped_electrons'_Kohn–Sham_level_eV": {"r²SCAN": -0.48, "HSE06": -1.17, "DD-PBE0": -2.13, "HISS": -1.74, "HSE06, relaxed": -1.18}, "formation_energy_eV": {"r²SCAN": 0.86, "HSE06": 0.68, "DD-PBE0": 0.32, "HISS": 0.69, "HSE06, relaxed": 0.66}, "of_which_the_images'_correction_in_r²SCAN_eV": 0.12, "relaxed_at_+1,_in_r²SCAN_at_the_lower_cutoff": {"over_the_form_given_at_+1_eV": 1.28, "film's_furthest_atom_from_its_first_place_Å": 1.76}}], "level_(+1/−1)_from_the_conduction_edge_eV": {"r²SCAN": 0.84, "HSE06": 0.63, "DD-PBE0": 0.22, "HISS": 0.47, "HSE06, relaxed": 0.6}, "that_level_with_each_form_at_−1_eV": {"searched as H⁻ on metal": {"r²SCAN": 0.94, "HSE06": 0.75, "DD-PBE0": 0.32, "HISS": 0.53, "HSE06, relaxed": 0.72}, "searched as a hydroxyl beside two trapped electrons": {"r²SCAN": 0.84, "HSE06": 0.63, "DD-PBE0": 0.22, "HISS": 0.47, "HSE06, relaxed": 0.6}}, "stable_charge_at_the_conduction_edge,_before_any_hop": {"r²SCAN": "+1", "HSE06": "+1", "DD-PBE0": "+1", "HISS": "+1", "HSE06, relaxed": "+1"}, "those_methods_agree_on_it": true, "note_on_the_runs": "A run of rough relaxations has up to four, with the time of all and the steps of the longest.", "run_times": ["rough r²SCAN relaxations of a search, in our DFT code, 31 runs (154 to 155 atoms): 41 to 510 s each on 8 vCPUs (AMD EPYC).", "relaxations with a learned potential, and not DFT, 2 runs (155 atoms): 3 to 6 s each on one shared H100.", "r²SCAN relaxation and single point, in our DFT code, 5 runs (154 to 155 atoms): 162 to 314 s each on 8 vCPUs (AMD EPYC, Intel Xeon).", "single points in HSE06, DD-PBE0, HISS, with the search for lower states, in our DFT code, 3 runs (154 to 155 atoms): 35 to 57 s each on one H200.", "HSE06 relaxation and single point, in our DFT code, 3 runs (154 to 155 atoms): 22 to 25 s each on one H200.", "r²SCAN force constants by finite differences, in our DFT code, 3 runs (155 atoms): 227 to 440 s each on 8 vCPUs (AMD EPYC, Intel Xeon).", "the molecule H₂ in each method, in our DFT code (2 atoms): 46 s on one H200.", "rough r²SCAN relaxations of a search, in our DFT code, 26 runs (154 to 155 atoms): 154 to 2,795 s each on 4 vCPUs (AMD EPYC, Intel Xeon).", "single points in HSE06, DD-PBE0, HISS, with the search for lower states, in our DFT code (155 atoms): 621 s on 16 vCPUs (AMD EPYC).", "HSE06 relaxation and single point, in our DFT code (155 atoms): 416 s on 16 vCPUs (AMD EPYC).", "r²SCAN relaxation and single point, in our DFT code (154 atoms): 21 s on one H200.", "single points in r²SCAN, HSE06, DD-PBE0, HISS, with the search for lower states, in our DFT code (154 atoms): 91 s on one H200.", "single points in HSE06, with the search for lower states, in our DFT code (154 atoms): 38 s on one H200."]}